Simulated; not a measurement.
{"formula": "Ni2Ga", "space_group": "P6_3/mmc", "property": "surface energy and work function", "of": {"face": "(1 0 -1 0)", "termination": "half a plane of Ni, with NiGa at 1.15 Å beneath it as cut"}, "method": {"name": "r²SCAN on a slab", "program": "dft", "known_error": "In our r²SCAN tests, work functions were 0.2 eV too low on average and up to 0.7 (37 faces of 16 crystals), and five elements' mean surface energies within 21% of measurement; compounds' are untested."}, "notes": ["The slab has no spin, so any moment that Ni would take up at the face is left out.", "The surface stress is rough: in our test on one face of a metal, it went from 0.8 to 1.9 N/m with the mesh and the thickness.", "The cut leaves half of one plane on each side, and a face that ends in a whole plane can have very different values.", "The cut breaks 40.3 Ni–Ga (2.31 to 2.62 Å) and 30.2 Ni–Ni (2.62 Å) bonds per nm², for the two new faces together.", "The slab is bare and stoichiometric. A learned potential (PET-OMat) chose its cut and starting positions, from which r²SCAN relaxed it, with its middle held. A reconstruction may have been missed, and no other thickness was tried.", "The remaining notes are on the crystal's structure and ground state.", "A real form can lie above another if it is made at high pressure or temperature. DFT can also misrank two forms, as r²SCAN puts rutile above anatase, and hcp Co above bcc."], "values": {"surface_energy_J_per_m2": 2.12, "work_function_eV": 4.74, "tensile_surface_stress_averaged_over_directions_N_per_m": 2.2, "outer_atoms_move_out_from_slab_middle_A": {"Ni": -0.29}}, "structure": {"cell": {"a": 3.998, "c": 4.962}, "sites": [["Ni", "2a", 0, 0, 0], ["Ni", "2c", "1/3", "2/3", 0.25], ["Ga", "2d", "1/3", "2/3", 0.75]], "relaxed_in": "r²SCAN", "starting_structure": "a calculated one from the Materials Project", "slab": {"atoms": 48, "thickness_A": 13.9, "surface_cell": {"a": 4.96, "b": 8.0, "gamma": 90.0}}}, "ground_state": {"method": "r²SCAN", "program": "dft", "energy_above_hull_meV_per_atom": 32, "magnetic_order": "none"}, "notes_on_the_results": {"notes": ["Another cut of this face gives 2.08 J/m².", "The remaining notes are on the crystal's structure and ground state.", "The crystal lies 32 meV per atom above another structure of this formula, one built by analogy with a form of Pt₂Ga, in space group Pmma."]}, "run_times": {"this_property": ["The learned potential PET-OMat, first guess at the structure, which DFT may not use (6 atoms): 10 s on 4 vCPUs (AMD EPYC).", "The learned potential PET-OMat, screening and relaxations of candidate slabs, 3 runs (at most 112 atoms): from 44 s (1 face) to 4.8 min (13 faces) on 16 vCPUs (AMD EPYC), summing to 6.7 min.", "r²SCAN relaxation in a fixed cell, 2 runs (cell with vacuum): 66 s (18 atoms, 100 k-points, 5 steps) and 2.6 min (36 atoms, 48 k-points, 4 steps) on 4 vCPUs (Intel Xeon 6975P-C).", "r²SCAN relaxation in a fixed cell (36 atoms, 60 k-points, cell with vacuum, 5 steps): 87 s on 16 vCPUs (AMD EPYC).", "r²SCAN single point, 2 runs: 21 s (12 atoms, 1,463 k-points) and 39 s (36 atoms, 88 k-points, cell with vacuum) on 16 vCPUs (AMD EPYC).", "r²SCAN single point, 5 runs: from 8 s (6 atoms, 14×14×14 k-mesh) to 2.2 min (36 atoms, 112 k-points, cell with vacuum) on 4 vCPUs, summing to 5.0 min.", "r²SCAN relaxation in a fixed cell, 2 runs (cell with vacuum, 4 steps): 20 s (24 atoms, 80 k-points) and 87 s (48 atoms, 40 k-points) on 16 vCPUs (Intel Xeon).", "r²SCAN single point, 2 runs (cell with vacuum): 26 s (24 atoms, 154 k-points) and 94 s (48 atoms, 77 k-points) on 16 vCPUs (Intel Xeon).", "r²SCAN single point (6 atoms, 2,926 k-points): 69 s on 4 vCPUs (Intel Xeon).", "Together these used 4.1 vCPU-hours.", "These runs were for 5 cuts of its faces together."]}}